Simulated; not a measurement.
{"formula": "Hf2MnPd", "space_group": "P4/mmm", "property": "relaxed structure and formation energy", "method": {"name": "r²SCAN", "program": "dft", "known_error": "On alloys and other crystals with few anions or none in our tests, it missed measured formation enthalpies by 0.05 eV per atom and volumes by 1.5% on average. Its competing phases and elements may have used one too. Put on one zero, their energies agreed within 0.13 meV per atom in nine of ten, but about one magnetic run in fifty ended in another state."}, "notes": ["A learned potential took the relaxation's first steps, and DFT finished it. No distortion of lower symmetry was looked for, except any that an order of spins or orbitals brings, so the crystal may be unstable against one.", "The values with spin–orbit coupling rest on a further run, with no atom moved. All the others leave it out.", "The hull is built from a list of measured and predicted phases of these elements, in the same method. Most of those were relaxed by a learned potential and then loosely by DFT, which in a few left the potential's cell as it was.", "In our tests the cohesive energies of 22 transition metals missed by 0.4 eV per atom on average, and a compound carries its elements' errors in proportion.", "The states at the Fermi level are averaged over about 0.1 eV."], "structure": {"cell": {"a": 3.207, "c": 6.514}, "sites": [["Hf", "2g", 0, 0, 0.2321], ["Mn", "1c", 0.5, 0.5, 0], ["Pd", "1d", 0.5, 0.5, 0.5]], "relaxed_in": "r²SCAN", "before_relaxation": {"source": "a calculated one from the Open Quantum Materials Database", "space_group": "P4/mmm", "cell": {"a": 3.187, "c": 6.66}, "sites": [["Hf", "2g", 0, 0, 0.2294], ["Mn", "1c", 0.5, 0.5, 0], ["Pd", "1d", 0.5, 0.5, 0.5]]}}, "values": {"formation_energy_eV_per_atom": -0.387, "energy_above_hull_meV_per_atom": 49, "cohesive_energy_eV_per_atom": 5.4, "band_gap_eV": 0.0, "states_at_fermi_level_per_eV_per_atom": 0.53, "unenhanced_sommerfeld_coefficient_mJ_per_K2_per_mol_of_atoms": 1.26, "density_g_per_cm3": 12.85, "volume_Å3_per_atom": 16.75, "magnetic_order": "none", "formation_energy_with_spin_orbit_eV_per_atom": -0.394, "band_gap_with_spin_orbit_eV": 0.0, "states_at_fermi_level_with_spin_orbit_per_eV_per_atom": 0.57, "dimensions_of_bonding": 3, "is_polar": false, "nearest_neighbours_Å": {"Hf–Mn": 2.73, "Hf–Pd": 2.86}, "neighbours": {"Hf": "4 Mn at 2.73 Å, 4 Pd at 2.86 Å and 6 Hf (1 at 3.02, 4 at 3.21 and 1 at 3.49 Å)", "Mn": "8 Hf at 2.73 Å, 4 Mn at 3.21 Å and 2 Pd at 3.26 Å", "Pd": "8 Hf at 2.86 Å, 4 Pd at 3.21 Å and 2 Mn at 3.26 Å"}, "lowest_mixture_of_other_formulas": [{"formula": "HfMn2", "space_group": "P6_3/mmc", "share_of_atoms": 0.375, "formation_energy_eV_per_atom": -0.192, "structure_is_from": "the Materials Project"}, {"formula": "Hf2Pd", "space_group": "I4/mmm", "share_of_atoms": 0.375, "formation_energy_eV_per_atom": -0.514, "structure_is_from": "the Materials Project"}, {"formula": "HfPd", "space_group": "Cmcm", "share_of_atoms": 0.25, "formation_energy_eV_per_atom": -0.684, "structure_is_from": "the Materials Project"}], "energy_above_that_mixture_meV_per_atom": 49}, "notes_on_the_results": {"notes": ["The formation energy is relative to hcp Hf, antiferromagnetic δ-Mn (lower in r²SCAN than its usual form) and fcc Pd (ferromagnetic in r²SCAN, unlike the real metal; the moments lower it by about 10 meV per atom).", "Learned potentials relaxed some other structures of this formula and put them higher, and DFT didn't calculate them. The nearest is in space group Fm-3m, and is estimated to lie about 80 meV per atom higher.", "The relaxed crystal is itself among the listed phases, one from OQMD.", "This is the lowest state found from 12 collinear starts. With the two compared states relaxed and with the full k-points, this state lies 92 meV per Mn below parallel spins."]}, "run_times": {"relaxation_and_ground_state": ["The learned potential PET-OMat, first guess at the structure, which DFT may not use (4 atoms): 10 s on 4 vCPUs (Intel Xeon).", "r²SCAN single point, 16 runs: from 7 s (4 atoms, 648 k-points, light settings) to 62 s (8 atoms, 676 k-points, spin-polarised) on 4 vCPUs (AMD EPYC), summing to 5.8 min.", "r²SCAN single point (16 atoms, 180 k-points, spin-polarised, light settings): 42 s on 16 vCPUs (AMD EPYC).", "r²SCAN relaxation, 2 runs (4 atoms, 6 steps): 13 s (512 k-points) and 29 s (486 k-points, spin-polarised) on 4 vCPUs (AMD EPYC).", "r²SCAN relaxation, 3 runs: from 19 s (4 atoms, 3,150 k-points, 6 steps) to 27 s (4 atoms, 2,904 k-points, spin-polarised, 5 steps) on 16 vCPUs (AMD EPYC), summing to 68 s.", "r²SCAN single point (4 atoms, 576 k-points, spin-polarised, light settings): 25 s on 4 vCPUs (AMD EPYC).", "r²SCAN single point with band energies (4 atoms, 648 k-points, bands at 277 k-points): 19 s on 4 vCPUs (AMD EPYC).", "r²SCAN single point with density of states (4 atoms, 1,944 k-points): 16 s on 4 vCPUs (AMD EPYC).", "r²SCAN+SOC single point with density of states (4 atoms, 1,944 k-points): 32 s on 16 vCPUs (AMD EPYC).", "Together these used 69 vCPU-minutes."]}}